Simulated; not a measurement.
{"formula": "Na2Se", "space_group": "Fm-3m", "property": "point defect", "of": {"defect": "Mg on Na's site"}, "method": {"name": "HSE06 supercell at one k-point, with the atoms held where r²SCAN+rVV10 left them after a search in PBEsol, and corrected for its size", "program": "VASP 6.6.1, with our DFT code for the band gap and the permittivities, and pydefect 0.10.1 for the correction"}, "notes": ["Charges from +1 to −1 were calculated, in a supercell of 48 atoms whose images lie 11.7 Å apart. There, at one mean-value k-point, away from Γ, VASP relaxed ten defect structures with PBEsol, and then, with r²SCAN+rVV10, the best at each charge that the defect held. A relaxation stops, often at its first step in the second functional, once it is predicted to gain under 4 meV more in the first or 8 meV in the second, and that gain is counted. One that runs out of steps may have up to 50 meV left. The size correction (after Kumagai and Oba) uses a static permittivity of 6.3.", "Only the nearest neighbours are listed, so longer bonds may be left out.", "The remaining notes are on the crystal's structure and ground state.", "The gap in r²SCAN+rVV10 is typically 20 to 30% too narrow, by our tests."], "caution": "Some of these results are doubtful; see the notes after them.", "structure": {"cell": {"a": 6.751}, "sites": [["Na", "8c", 0.25, 0.25, 0.25], ["Se", "4a", 0, 0, 0]], "relaxed_in": "r²SCAN+rVV10", "starting_structure": "a measured one from the Crystallography Open Database"}, "values": {"host_band_gap_eV": 3.04, "stable_charges": [1, 0], "transition_levels": [{"charges": "+1/0", "above_valence_band_eV": 2.96, "below_conduction_band_eV": 0.09, "kind": "shallow donor"}]}, "ground_state": {"method": "r²SCAN+rVV10", "program": "our DFT code", "energy_above_hull_meV_per_atom": 0, "magnetic_order": "none"}, "notes_on_the_results": {"notes": ["VASP then ran HSE06 on two of the defect's structures and on the perfect cell, with the atoms held. Those are the states that were stable in r²SCAN or might become so, and the hybrid hasn't tested any other charge. The valence-band top is the perfect cell's highest level, moved by r²SCAN's step from its k-point to the true top, and the gap of 3.0 eV is HSE06's by our DFT code.", "As the Fermi level rises through the gap, the defect's charge goes from +1 to 0. (+1/0) is shallow: no deeper state of its electron was found, and a hydrogen-like model with a calculated band mass of 0.26 free-electron masses binds it by roughly 0.089 eV. No negative state was found to be stable in the gap.", "Counting from the valence-band top, the study from r²SCAN+rVV10's energies, in the same gap, has (+1/0) shallow, about 0.089 eV from the conduction-band bottom by a hydrogen-like model.", "At a charge of +1, it has 4 Se at 2.68 Å and 6 Na at 3.45 Å, where Na had 4 Se at 2.92 Å and 6 Na at 3.38 Å.", "In HSE06 some of the charge is in a band at a charge of 0, so that state is left out.", "At a charge of −1 the extra electrons spread widely from each of the search's usual starting structures that settled in PBEsol, whose conduction band lies too low. So four distorted starting structures were relaxed again at a k-point where that band lies 1.03 eV higher. None gave a settled structure with those electrons localised in the gap. A DX centre isn't ruled out.", "These further numbers aren't settled. A state at a charge of 0 isn't counted, since some of the charge is in a band. If it is counted, then by HSE06's own states, at +1 and 0, (+1/0) lies 0.09 eV inside the conduction band. The energy of so spread an electron depends on the cell. At its one k-point, the perfect crystal's lowest empty level lies 0.61 eV above the conduction-band bottom, and the electron gains up to 0.11 eV by exchange with itself.", "A shallow level's depth isn't the hybrid's own, since the model takes its mass and permittivity from the study in r²SCAN. HSE06 often makes so wide a gap too narrow, by a few tenths of an eV or, in the widest, by over 2 eV, so levels may lie further from one edge or both than is given, and one just inside the true gap may be missed.", "The remaining notes are on the crystal's structure and ground state.", "Learned potentials relaxed some other structures of this formula and put them higher, and DFT didn't calculate them, so one may still be lower."], "on_the_method": {"known_error": "Twenty donors' levels were 0.13 eV from measured ones on average, but the eight deeper than 0.1 eV were 0.3 off and the worst 1.2."}}, "run_times": {"this_property": ["Our DFT code, r²SCAN single point, 2 runs (3 atoms): 4 s (5×5×5 k-mesh) and 5 s (8×8×8 k-mesh) on 4 vCPUs (AMD EPYC).", "Our DFT code, r²SCAN single point with band energies, 2 runs (3 atoms, 5×5×5 k-mesh): 5 s (bands at 9 k-points) and 6 s (bands at 47 k-points) on 4 vCPUs (AMD EPYC).", "Our DFT code, HSE06 single point with band energies (3 atoms, 5×5×5 k-mesh, bands at 1 k-point): 8 s on 16 vCPUs (AMD EPYC).", "Our DFT code, r²SCAN single point with band energies (3 atoms, 6×6×6 k-mesh, bands at 4 k-points): 6 s on 4 vCPUs (AMD EPYC).", "Our DFT code, r²SCAN DFPT Γ-point phonons, permittivity and Born charges with their ground state (3 atoms, 6×6×6 k-mesh, further k-points of its own for the field's response): 21 s on 4 vCPUs (AMD EPYC).", "pydefect, finite-size charge corrections, 10 runs: 2 to 3 s each on 4 vCPUs (AMD EPYC), summing to 21 s.", "Its runs, timed or not, include those on the perfect crystal, and the semilocal search for the defect's structures."]}}